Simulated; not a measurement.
{"formula": "CrFeSi2", "space_group": "P2_1", "property": "electric field gradients and quadrupole couplings", "method": {"name": "r²SCAN", "program": "dft", "known_error": "In our tests on 74 crystals, none a known magnet or with a U, 83 quadrupole couplings lay typically 10% from the measured ones, but small ones can be far off, and in four salts with nearly degenerate d orbitals Fe's Mössbauer splittings were mostly 1.6 to 3 times too large."}, "notes": ["The gradients are for atoms at rest. Vzz is the tensor's principal value of largest size. A coupling is the size of eQVzz/h, for the isotope's tabulated quadrupole moment Q (Stone, IAEA, INDC(NDS)-0833, 2021). A site's number counts its element's sites in the structure's order.", "The gradients are those of the magnetic state, whose order, uneven filling of the orbitals or slight distortion can give a site a gradient or an asymmetry that the structure's symmetry forbids. Where it makes a site's atoms differ, the largest is given. An NQR line leaves out the hyperfine field of that order, which would split it.", "The remaining notes are on the crystal's structure and ground state.", "r²SCAN puts the magnetic metals Cr, Fe and Co too low in energy beside many of their compounds, so one that has been made can seem unstable, most of all where that element is among its competing phases.", "r²SCAN can give a metal moments that are too large, or that the real one lacks, and can choose the wrong order."], "caution": "Some of these results are doubtful; see the notes after them.", "values": {"sites": {"Cr": {"Vzz_1e21_V_per_m2": 2.01, "asymmetry": 0.88, "Vzz_axis": "at 39° to its shortest bond (to Si)", "isotope": "53Cr", "quadrupole_coupling_size_MHz": 7.28, "highest_NQR_line_MHz": 4.08}, "Fe": {"Vzz_1e21_V_per_m2": 1.84, "asymmetry": 0.13}, "Si1": {"Vzz_1e21_V_per_m2": -3.45, "asymmetry": 0.47}, "Si2": {"Vzz_1e21_V_per_m2": -3.3, "asymmetry": 0.84}}}, "structure": {"cell": {"a": 4.489, "b": 4.58, "c": 4.513, "beta": 90.64}, "sites": [["Cr", "2a", 0.1421, 0, 0.106], ["Fe", "2a", 0.3618, 0.7258, 0.6204], ["Si", "2a", 0.1612, 0.207, 0.5946], ["Si", "2a", 0.3386, 0.5131, 0.1053]], "relaxed_in": "r²SCAN", "starting_structure": "a calculated one from the Materials Project"}, "ground_state": {"method": "r²SCAN", "program": "dft", "energy_above_hull_meV_per_atom": 47, "magnetic_order": "antiferromagnetic", "kind_of_order_is_decided_in_this_method": false}, "notes_on_the_results": {"notes": ["By Löwdin's projections, Cr's d orbitals hold 5.43 electrons, and dxy + dx²−y² − (dxz + dyz)/2 − dz² is +0.06, with z along the axis of Vzz. These counts move charge from anions to cations, so they compare only between sites with like neighbours, and to about 0.03 electron. A positive imbalance makes Vzz more positive, but uneven p orbitals, which aren't counted, often outweigh it.", "At Fe, Si1 and Si2, a coarser mesh of k-points may change the gradient by up to a quarter, or by 0.04 × 10²¹ V/m² where it is small.", "Where the asymmetry is near 1, Vzz's sign and axis say little.", "The remaining notes are on the crystal's structure and ground state.", "The magnetic order is undecided, since the lowest states are too close to rank with confidence."]}, "run_times": {"this_property": ["r²SCAN single point with electric field gradients, 2 runs (16 atoms, spin-polarised): 72 s (448 k-points) and 2.3 min (1,008 k-points) on 16 vCPUs (AMD EPYC).", "r²SCAN single point (16 atoms, 512 k-points, spin-polarised): 98 s on 16 vCPUs (AMD EPYC).", "Together these used 82 vCPU-minutes."]}}